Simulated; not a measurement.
{"formula": "InTiMoO6", "space_group": "P4_2nm", "property": "magnetic ground state among collinear orders", "method": {"name": "r²SCAN+U (U = 1.4 eV on Ti and 2.7 eV on Mo)", "program": "dft", "known_error": "On oxides and halides with a U in our tests, it told rightly whether a magnet has a net moment or is an antiferromagnet in 158 of 184, missed measured ordered moments by 0.3 μB on average, and gave an order to 10 of 11 that really have none. Its competing phases and elements may have used one too. Put on one zero, their energies agreed within 0.13 meV per atom in nine of ten, but about one magnetic run in fifty ended in another state."}, "notes": ["The moments are spins alone, and a site's is that within a sphere whose radius is about 0.4 of its atom's shortest bond. That holds only a third to three quarters of a 4d or 5d ion's spin.", "A label such as O3 counts that element's sites, in the structure's order.", "The gap in r²SCAN+U may be too narrow, but a U on Mo or W can also open a gap in a crystal that is really a metal.", "A U can give moments to a compound with one d electron that really has none, as it does the metal SrVO₃, and VO₂, whose ions really pair."], "caution": "Some of these results are doubtful; see the notes after them.", "values": {"magnetic_order": "antiferromagnetic", "kind_of_order_is_decided_in_this_method": true, "net_moment_μB_per_formula_unit": 0.0, "site_moments_μB": {"Mo": [0.55, -0.55], "O3": [0.03, -0.03]}, "list_of_orders": [{"order": "the ground state's order (spins opposed in all of the Mo–Mo pairs at 4.68 Å and half at 5.76 Å)", "energy_meV_per_magnetic_atom": -3.9}, {"order": "spins opposed in none of the Mo–Mo pairs at 4.68 Å and all at 5.76 Å", "energy_meV_per_magnetic_atom": -3.4}, {"order": "spins opposed in none of the Mo–Mo pairs at 4.68 Å and half at 5.76 Å", "energy_meV_per_magnetic_atom": -1.7}, {"order": "spins opposed in half of the Mo–Mo pairs at 4.68 Å and half at 5.76 Å", "energy_meV_per_magnetic_atom": -1.2}, {"order": "parallel spins", "energy_meV_per_magnetic_atom": 0}]}, "structure": {"cell": {"a": 4.676, "c": 9.444}, "sites": [["In", "2a", 0, 0, 0], ["Ti", "2a", 0, 0, 0.339], ["Mo", "2a", 0, 0, 0.6665], ["O", "4c", 0.1833, 0.1833, 0.498], ["O", "4c", 0.2079, 0.2079, 0.8224], ["O", "4c", 0.2119, 0.2119, 0.1785]], "relaxed_in": "r²SCAN+U (U = 1.4 eV on Ti and 2.7 eV on Mo)", "starting_structure": "a calculated one from the Alexandria database"}, "ground_state": {"method": "r²SCAN+U", "program": "dft", "energy_above_hull_meV_per_atom": 30}, "notes_on_the_results": {"notes": ["By their coarse meshes of k-points, the list's energies can be several meV off.", "Spins are opposed in all of the Mo–Mo pairs at 4.68 Å and in half at 5.76 Å. The spins form (111) layers 1.6 Å apart, two up and two down.", "This is the lowest state found from eight collinear starts. The list's distances and energies, per Mo, are from rougher runs with fewer k-points, on the structure relaxed from parallel spins. With the full k-points, and relaxed only where that promised a gain, this state lies 3.9 meV per Mo below parallel spins. Relaxing this order promised next to no gain, so its structure is the one to which the parallel start relaxed. The list leaves out further states, from +1.3 up.", "The electrons with a U may settle in several states, and this is the lowest that a search found in this cell."]}}